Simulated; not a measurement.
{"step": "SiI* → I* + Si*", "face": "CsCl-type RuSi(110)", "about": "Part of a network of reactions for the thermal atomic layer deposition of RuSi on itself. The slab was cut from the crystal at rev-vdW-DF2's lattice (a = 2.931 Å), and is 6.3 Å thick, with its lowest 50% of atoms held and Ru and Si outermost. In rev-vdW-DF2 it had the lowest surface energy of 8 endings of 5 low-index faces that aren't polar, each in its smallest cell, at chemical potentials midway between those of the film's equilibria with its two neighbouring solids. In rev-vdW-DF2's tests of this slab with Cl, CO and an adatom, a finer k-mesh than the energies' moved an energy of adsorption by up to 0.03 eV (1.5%), a wider cell (where the site was the same) by 0.02 eV (1.1%), and more held layers by 0.04 eV (2.2%), where the percentages are of those energies' mean size. The film is taken to be this form of the crystal, though it may grow in another, or be amorphous.", "method": "Plane-wave PAW DFT in our DFT code. rev-vdW-DF2 made the structures and vibrations, from starts that learned potentials proposed, and r²SCAN+rVV10, optB88-vdW and RPBE are single points on those structures. optB88-vdW is close kin to rev-vdW-DF2, so their agreement shows little, and RPBE has no dispersion, so it binds large fragments too weakly. A star marks what is adsorbed. Each fragment is alone in its cell on a clean face, where a film that grows is crowded and rough. Energies are electronic, with no zero-point energy unless they say so. The slab is Ru32Si32, with its lowest 32 atoms held, in a cell of 0.97 nm² by 22.5 Å, with a dipole correction. Its k-mesh is 2×2 shifted for structures and 3×3 for energies, which are extrapolated from a Gaussian smearing of 0.2 eV. Each energy had a search for lower electronic states. rev-vdW-DF2's also tested for a magnet, and the other methods have spin only where it found one. Wavenumbers are with the slab held still, so by the reduced mass the stretch of a bond to one of its atoms is too low, by up to about half where that atom is much the lighter. Reactants and products are each at their lowest found, and apart, from runs that aren't among those timed here. Atoms count as bonded within 1.22 times the sum of their covalent radii plus 0.1 Å, and hollows of different stacking aren't told apart.", "search": "The learned potential PET-MAD began 18 scans and 40 guesses with the bonds half made, and refined the lowest, which it also tried at 24 other places. Another learned potential climbed from 32 copies of the lowest tops. DFT tried 3 of the lowest paths, and a lower one may exist. Moves between sites and conformers are taken to be faster than the step. One calculator jumped between all these structures, which is the likely cause of any warning on its trajectory's energy.", "known_errors": ["Against 15 barriers of small molecules on Ru, Rh, Ir and NiAl, derived from measurements (three are those of functionals that match molecular beams, one of them RPBE), the mean absolute error was 0.41 eV (46% of the mean size) in rev-vdW-DF2, 0.50 (55%) in r²SCAN+rVV10, 0.35 (39%) in optB88-vdW and 0.16 (18%) in RPBE. On average rev-vdW-DF2 put the 7 from the gas 0.56 eV (77%) too low, the 5 splittings on the surface 0.29 eV (31%) too low and the 3 recombinations 0.28 eV (22%) too high. In rev-vdW-DF2, 29 differences between them of over 0.2 eV (0.87 on average) were 58% off, and 86% had the right sign. So rev-vdW-DF2 missed our pass mark (0.2 eV and 25%, with differences under 50% off and 85% right in sign). RPBE met it. Trends between faces are barely tested. No measured case had a halogen, a precursor or a large ligand, or was on Mo or a silicide.", "A random 162 steps were searched again on PET-MAD alone, about three times as hard and from another seed. In rev-vdW-DF2 its top was over 0.1 eV lower (about 14% of a typical barrier) in 24, and that much higher in 11. Only 10 of the lower ones were converged saddles that lead to the products, and those were at most 0.5 eV lower.", "As a test of the program alone, VASP made r²SCAN+rVV10 single points on the same structures for 1099 steps of smaller fragments without spin. Its barriers differed from our DFT code's by a mean 0.004 eV (0.6% of their mean size), and by at most 0.03."], "outcome": "The top is a saddle that was converged on DFT's forces, with a negative curvature along its mode. DFT relaxations from its two sides gave the structures before and after it. Those could stop at 0.05 eV/Å, so either may be a shelf and no true minimum.", "top_above_the_reactants_eV": {"rev-vdW-DF2": 0.3, "r²SCAN+rVV10": 0.41, "optB88-vdW": 0.32, "RPBE": 0.63, "range": "0.33 eV, 80% of their mean size (0.11 eV without RPBE)"}, "reaction_energy_eV": {"rev-vdW-DF2": -0.08, "r²SCAN+rVV10": 0.01, "optB88-vdW": -0.04, "RPBE": 0.27, "range": "0.35 eV, of values near zero (0.09 eV without RPBE)", "signs": "differ, but only by RPBE's"}, "rates": {"about": "By transition-state theory, at kT/h over the highest in free energy of the top and the two sides, with no tunnelling, diffusion or count of equivalent paths. Where two fragments meet, a constant is per site, and is to be multiplied by both coverages. The adsorbate's atoms vibrate harmonically on a rigid slab, with imaginary modes and those under 50 cm⁻¹ raised to that, which understates the entropy of what is loosely bound.", "°C": [200, 300, 400], "forward": {"rev-vdW-DF2_zero_point_change_to_the_top_eV": -0.02, "rev-vdW-DF2_prefactor_over_the_top_at_300_°C_per_s": "2.1e+12", "log10_rate_constant_per_s": {"rev-vdW-DF2": [9.3, 9.8, 10.2], "r²SCAN+rVV10": [8.1, 8.9, 9.4], "optB88-vdW": [9.1, 9.7, 10.1], "RPBE": [5.8, 7.0, 7.8], "range": [3.5, 2.8, 2.4], "range_without_RPBE": [1.2, 0.9, 0.8]}}, "backward": {"rev-vdW-DF2_zero_point_change_to_the_top_eV": 0.0, "rev-vdW-DF2_prefactor_over_the_top_at_300_°C_per_s": "1.2e+12", "log10_rate_constant_per_s": {"rev-vdW-DF2": [8.0, 8.7, 9.2], "r²SCAN+rVV10": [7.9, 8.6, 9.1], "optB88-vdW": [8.2, 8.9, 9.4], "RPBE": [8.3, 9.0, 9.4], "range": [0.4, 0.4, 0.3], "range_without_RPBE": [0.3, 0.3, 0.3]}}}, "in_rev-vdW-DF2": {"apart": {"SiI*": "Si to 2 Ru and 2 Si", "I*": "I to 2 Ru", "Si*": "Si to 2 Ru and 2 Si"}, "along_the_path": {"before": {"eV_against_the_top_on_the_structures_mesh": -0.01, "parting_Si1–I2_Å": 2.71, "bonded": "Si to 2 Ru and 1 Si; I to 1 Ru"}, "top": {"eV_against_the_top_on_the_structures_mesh": 0.0, "parting_Si1–I2_Å": 2.85, "bonded": "Si to 2 Ru and 1 Si; I to 1 Ru"}, "after": {"eV_against_the_top_on_the_structures_mesh": -0.13, "parting_Si1–I2_Å": 3.45, "bonded": "Si to 2 Ru and 1 Si; I to 2 Ru"}}, "at_the_top": {"bonds_to_the_slab_Å": {"Si1–Ru(s)": [2.38, 2.67], "Si1–Si(s)": [2.43], "I2–Ru(s)": [2.75]}, "own_bonds_Å": {"Si1–I2": 2.85}, "bader_charge_e": 0.16, "bader_charges_e": {"Si1": 0.4, "I2": -0.24}, "work_function_eV": {"clean": 5.14, "with_it": 4.99}, "d_band_centre_of_the_bonded_atoms_when_clean_eV": -1.33, "largest_move_of_a_slab_atom_Å": 0.17, "wavenumbers_cm-1": "20i 31 106 149 185 284", "structure_Å": "Si1 0.00 0.00 1.82; I2 -2.25 -1.57 2.61; Si(s) 1.02 -1.19 -0.03; Ru(s) 0.03 1.43 -0.08; Ru(s) -1.63 -1.04 -0.02"}}, "run_times": ["a search for a fragment's poses with the learned potential PET-MAD (66 atoms): 87 s on 16 vCPUs (Intel Xeon).", "a search for a step's saddles with the learned potential PET-MAD (66 atoms): 396 s on 16 vCPUs (AMD EPYC).", "rev-vdW-DF2 search for a saddle and its ends in our DFT code, with the learned potential PET-MAD choosing the steps, 2 runs (66 atoms): 235 to 236 s each on 16 vCPUs (AMD EPYC).", "rev-vdW-DF2 relaxation of a slab in our DFT code (64 atoms): 22 s on 16 vCPUs (AMD EPYC).", "rev-vdW-DF2 single point on a slab in our DFT code, with a search for lower electronic states, 3 runs (64 to 66 atoms): 13 to 154 s each on 16 vCPUs (AMD EPYC).", "r²SCAN+rVV10 single point on a slab in our DFT code, with a search for lower electronic states, 2 runs (64 to 66 atoms): 57 to 84 s each on 16 vCPUs (AMD EPYC).", "optB88-vdW single point on a slab in our DFT code, with a search for lower electronic states, 2 runs (64 to 66 atoms): 25 to 45 s each on 16 vCPUs (AMD EPYC, Intel Xeon).", "RPBE single point on a slab in our DFT code, with a search for lower electronic states, 2 runs (64 to 66 atoms): 15 to 36 s each on 16 vCPUs (AMD EPYC).", "searches for saddles and their ends with a learned potential, and not DFT (66 atoms): 14 s on one shared H100.", "rev-vdW-DF2 force constants of an adsorbate by finite differences in our DFT code (66 atoms): 94 s on 16 vCPUs (AMD EPYC)."]}